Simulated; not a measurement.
{"formula": "TaVSi4", "space_group": "P2", "property": "orbital make-up of the electronic states", "method": {"name": "r²SCAN, with Löwdin's projections of the states", "program": "our DFT code", "known_error": "In our tests on 61 crystals, our DFT code and VASP agreed within 0.05 eV on a centre and 1 point on a share nine times in ten, but another choice of orbitals often changes a share by 10 to 60% of itself, and typically moves a centre by 0.1 eV, or by 0.3 for an early metal's d and 0.7 for a metal's p."}, "notes": ["Our DFT code projects the states on free atoms' orbitals, made orthogonal by Löwdin's method, and our own script averages over energy, so counts and shares are approximate.", "A shell's centre is the mean energy of the middle 80% of its filled states, over all its element's atoms, and its marks are the means around their 10% and 90% points. Its count includes its share of the bonds, so a formally empty shell has one too.", "Energies are from the Fermi level, and states are counted down to −17 eV. A shell may have gaps between its marks, so its centre is a mean and needn't be a level. Weight in a distant band can pull a mark far out, and the centre too.", "Densities of states are of both spins, and are converged to about 5%, except beside narrow peaks and in dips. Those at the Fermi level are averaged over about 0.1 eV, so beside a steep edge they take in its tail.", "The rest of the states lies in shells that aren't named, such as most elements' outer s, or in no orbital, as between the atoms. Most metals' empty p shells aren't projected on, so their neighbours' counts and shares take in part of that weight.", "These states are calculated without spin–orbit coupling, which would split Ta 5d."], "values": {"filled_shells": {"Ta 5d": {"electrons_per_atom": 4.5, "centre_eV": -3.21, "lower_mark_eV": -7.9, "upper_mark_eV": -0.9}, "V 3d": {"electrons_per_atom": 4.2, "centre_eV": -2.08, "lower_mark_eV": -5.6, "upper_mark_eV": -0.4}, "Si 3p": {"electrons_per_atom": 2.7, "centre_eV": -4.69, "lower_mark_eV": -10.0, "upper_mark_eV": -1.7}}, "states_at_the_fermi_level_per_eV_per_atom": 0.41, "mean_states_per_eV_per_atom_in_ranges_from_the_fermi_level": {"−1.5 to 0 eV": 0.34, "−0.3 to 0 eV": 0.36, "0 to 0.3 eV": 0.41, "0 to 1.5 eV": 0.3}, "shares_at_the_fermi_level_percent": {"V 3d": 50, "Ta 5d": 27, "Si 3p": 16, "the rest": 7}, "states_at_the_fermi_level_per_eV_per_atom_of_its_element": {"Ta 5d": 0.67, "V 3d": 1.25, "Si 3p": 0.1}}, "structure": {"cell": {"a": 4.651, "b": 12.892, "c": 4.672, "beta": 119.6}, "sites": [["Ta", "1a", 0, 0, 0], ["Ta", "1a", 0, 0.497, 0], ["Ta", "1c", 0.5, 0.6629, 0], ["V", "1b", 0, 0.33, 0.5], ["V", "1b", 0, 0.8332, 0.5], ["V", "1c", 0.5, 0.1633, 0], ["Si", "2e", 0.1778, 0.668, 0.3446], ["Si", "2e", 0.1807, 0.1676, 0.3482], ["Si", "2e", 0.3354, 0.4926, 0.6545], ["Si", "2e", 0.3369, 0.9993, 0.6615], ["Si", "2e", 0.3435, 0.8325, 0.1849], ["Si", "2e", 0.3449, 0.3265, 0.1769]], "relaxed_in": "r²SCAN", "starting_structure": "a calculated one from the Materials Project"}, "ground_state": {"method": "r²SCAN", "program": "our DFT code", "energy_above_hull_meV_per_atom": 24, "magnetic_order": "none"}, "notes_on_the_results": {"notes": ["Within 1.5 eV of the Fermi level the density of states, per eV and atom and averaged over about 0.1 eV, is highest (0.53) at the upper end of that range. Within 1.5 eV of the Fermi level it is lowest (0.095) at +1.10 eV."]}, "run_times": {"this_property": ["Our DFT code, r²SCAN single point with density of states (18 atoms, 243 k-points, 1,280-point k-mesh for the density of states): 1.7 min on 16 vCPUs (AMD EPYC)."]}}